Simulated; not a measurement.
{"formula": "Sc2Co5AlB2", "space_group": "P4/mbm", "property": "Bader charges", "method": {"name": "r²SCAN, with Bader's analysis of the density", "program": "our DFT code", "known_error": "In our tests on over 100 crystals, our DFT code's and VASP's mean charges of an element differed by 0.01 e in the median, and by about 0.3 e at most, in perchlorates, where our DFT code's match a calculation with all the electrons."}, "notes": ["Sites are numbered by element in the order of the structure's list, and are given only where an element's atoms differ by 0.05 e or more.", "A Bader charge is not an oxidation state: in a salt it's usually smaller, and in an alloy it also counts how the atoms share the space.", "Our own script averages the atoms' charges, and gives any maximum of the density on a bond between two like atoms of a non-metal or metalloid to those atoms.", "Electrons between the atoms, as in an electride, count as an atom's unless the density has a maximum there.", "The remaining notes are on the crystal's structure and ground state.", "r²SCAN can give a metal moments that are too large, or that the real one lacks, and can choose the wrong order."], "values": {"mean_charges_e": {"Sc": 1.54, "Co": -0.72, "Al": 1.65, "B": -0.55}, "charges_of_unlike_sites_e": {"Co1": -0.29, "Co2": -0.83}, "mean_basin_volumes_Å3": {"Sc": 9.4, "Co": 13.7, "Al": 7.0, "B": 8.2}}, "structure": {"cell": {"a": 8.74, "c": 2.897}, "sites": [["Sc", "4g", 0.1769, 0.6769, 0], ["Co", "2c", 0, 0.5, 0.5], ["Co", "8j", 0.0688, 0.2231, 0.5], ["Al", "2a", 0, 0, 0], ["B", "4g", 0.3795, 0.8795, 0]], "relaxed_in": "r²SCAN", "starting_structure": "a calculated one from the Alexandria database"}, "ground_state": {"method": "r²SCAN", "program": "our DFT code", "energy_above_hull_meV_per_atom": 0, "magnetic_order": "ferrimagnetic", "kind_of_order_is_decided_in_this_method": false}, "run_times": {"this_property": ["Our DFT code, r²SCAN single point with Bader charges (20 atoms, 384 k-points, spin-polarised): 5.2 min on 16 vCPUs (AMD EPYC)."]}}